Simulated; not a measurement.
{"formula": "Rb3La3HfS8", "space_group": "R-3m", "property": "electric field gradients and quadrupole couplings", "method": {"name": "r²SCAN+rVV10", "program": "dft", "known_error": "In our tests on 74 crystals, 83 quadrupole couplings of various elements lay typically 10% from the measured ones, and within 25% four times in five, though small ones can be far off."}, "notes": ["The gradients are for atoms at rest. Vzz is the tensor's principal value of largest size. A coupling is the size of eQVzz/h, for the isotope's tabulated quadrupole moment Q (Stone, IAEA, INDC(NDS)-0833, 2021). A site's number counts its element's sites in the structure's order.", "Spin–orbit coupling is left out, which can move the gradients at and beside Hf. In our tests it moved some heavy elements' by next to nothing, and Bi's in Bi₂Se₃ by over half.", "The remaining notes are on the crystal's structure and ground state.", "The gap in r²SCAN+rVV10 is typically 20 to 30% too narrow, by our tests."], "values": {"sites": {"Rb": {"Vzz_1e21_V_per_m2": -5.73, "asymmetry": 0.05, "isotope": "87Rb", "quadrupole_coupling_size_MHz": 18.5, "highest_NQR_line_MHz": 9.25}, "La": {"Vzz_1e21_V_per_m2": 9.56, "asymmetry": 0.18, "Vzz_axis": "at 82° to its shortest bond (to S)", "isotope": "139La", "quadrupole_coupling_size_MHz": 47.6, "highest_NQR_line_MHz": 10.2}, "Hf": {"Vzz_1e21_V_per_m2": 2.85, "asymmetry": 0.0, "isotope": "177Hf", "quadrupole_coupling_size_MHz": 232, "highest_NQR_line_MHz": 49.7}, "S1": {"Vzz_1e21_V_per_m2": 1.46, "asymmetry": 0.0, "isotope": "33S", "quadrupole_coupling_size_MHz": 2.45, "highest_NQR_line_MHz": 1.23}, "S2": {"Vzz_1e21_V_per_m2": 2.4, "asymmetry": 0.4, "isotope": "33S", "quadrupole_coupling_size_MHz": 4.02, "highest_NQR_line_MHz": 2.07}}}, "structure": {"cell": {"a": 8.309, "c": 23.145}, "sites": [["Rb", "9d", 0.5, 0, 0.5], ["La", "9e", 0.5, 0, 0], ["Hf", "3a", 0, 0, 0], ["S", "6c", 0, 0, 0.2659], ["S", "18h", 0.1501, 0.8499, 0.062]], "relaxed_in": "r²SCAN+rVV10", "starting_structure": "a calculated one from the Alexandria database"}, "ground_state": {"method": "r²SCAN+rVV10", "program": "dft", "energy_above_hull_meV_per_atom": 34, "magnetic_order": "none"}, "run_times": {"this_property": ["r²SCAN+rVV10 single point with electric field gradients (15 atoms, 108 k-points): 46 s on 4 vCPUs (Intel Xeon)."]}}